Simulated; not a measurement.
{"subject": "Diffusion of one Cu adatom on Ru(0001) with Pd in a quarter of its top layer", "series": ["Adatoms on Ru(0001) with Pd in a quarter of its top layer, in which the adatom changes", "Cu adatoms on Ru(0001), with a solute in a quarter of its top layer, in which the solute changes"], "substrate": "The cell has Pd₄Ru₆₀ and one adatom, in 10.79 × 10.79 Å at 60°, and is 21.9 Å high. It was cut from the hcp crystal (a = 2.697 Å in r²SCAN+rVV10, and r²SCAN+rVV10's c/a of 1.577), with close-packed rows along x, and its lowest 32 atoms are held. The added element's arrangement is a chosen model, p(2×2), and wasn't compared with others, such as mixed, clustered or misfitted ones. The clean slab was relaxed in each semilocal method, also from one random shake, which found nothing lower by over 0.02 eV. No other reconstruction was tried, whatever the real face does.", "method": {"r²SCAN+rVV10": "Plane-wave PAW in the DFT code, with a cutoff of 450 eV (the middle of a smooth one), 3 × 3 k-points centred on Γ, Gaussian smearing of 0.15 eV extrapolated to zero, and a dipole correction. Sites and saddles were run without spin, unless a test of each found a lower magnetic state. Each site and saddle is converged to 0.03 eV/Å on DFT's own forces, and each saddle's DFT curvature along its path is negative or nearly zero, unless a doubt says otherwise. Forces had an SCF tolerance of 1e-6 eV an atom, which is looser than the default. Each energy had the default, and the program's search for lower electronic states.", "PBEsol": "Converged in the same way at its own lattice constant (-0.2%), with a cutoff of 420 eV. Its points began at r²SCAN+rVV10's, and it had no search of its own for other sites or paths.", "RPBE": "Converged in the same way at its own lattice constant (+1.4%), with a cutoff of 420 eV. Its points began at r²SCAN+rVV10's, and it had no search of its own for other sites or paths.", "search": "The learned potential PET-MAD-S v1.6.0 and then PET-OMAD-S v1.0.0, corrected to this case's 12 r²SCAN+rVV10 points, proposed the structures. From 9 unlike places it found 3 sites and traced 2 paths between sites, and 5 exchanges with one surface atom, of which DFT followed the lowest if it came within about 0.6 eV of the hops. Every energy here is DFT's, but which sites a saddle joins, and the stability of each point in other directions, rest on that corrected potential. An exchange that DFT didn't follow can still end far below the adatom's lowest site.", "left_out": "The energies have no zero-point or thermal part, and no spin–orbit coupling. The cell is neutral, and the surface has no defects but those named."}, "known_errors": ["No measurement on a strained, capped, alloyed or partly covered metal was compared. Against 87 measured barriers on flat faces, mostly of metals, r²SCAN+rVV10's median error is 26% (0.08 eV), more often too high than too low, which misses our mark of 20%. Between cases that share an adatom or a substrate and differ by over 0.1 eV, it has the right order in 169 of 186 pairs, with a mean error of 47% of the mean difference. The measurements have errors too, and those of different laboratories sometimes differ severalfold. On the 67 that all three have, the median errors are 25% in r²SCAN+rVV10, 26% in PBEsol and 19% in RPBE.", "Against 26 measured adsorption energies of metal atoms, nearly all on metals, r²SCAN+rVV10's median error is 26% (0.53 eV; always guessing the measured median gives 15%), and it binds too strongly in 21. That misses our mark of 10%.", "A harder search from other starts, begun on another potential, was made for 24 random cases of this sort. It changed none of 31 barriers by over 0.03 eV, and 2 more had a value in only one of the searches. Rearranged structures are only met by chance, and it met one over 0.1 eV below the usual search's lowest in 1 of those cases. In one its lowest site was 1.6 eV (20%) higher.", "In 15 random cases on flat metals, two more layers with a finer k-mesh and more vacuum changed barriers by a mean of 0.01 eV (2% of their mean size) and at most 0.03 eV, and adsorption energies by a mean of 0.04 eV (1% or less of their mean size) and at most 0.14 eV. In 1 case the larger cell gave no barrier. In one more the two cells' lowest sites were unlike structures, 2.8 eV apart.", "In 11 random cases on flat metals, a wider cell changed barriers by a mean of 0.01 eV (3% of their mean size) and at most 0.07 eV, and adsorption energies by a mean of 0.04 eV (1% of their mean size) and at most 0.11 eV. In one more the two cells' lowest sites were unlike structures, 1.1 eV apart."], "meanings": "An adsorption energy is from the clean slab and the free atom, and is negative where the atom binds. A barrier for hopping is the highest saddle on the lowest route that was found from the adatom's lowest site to a copy of it, less that site's energy. A structure counts as rearranged, and not as a site, if an atom of the slab has left its place, or if the adatom lies over 2 Å below where it would touch the slab from above (by covalent radii).", "energies_eV": {"barrier for hopping, in the easiest direction": {"r²SCAN+rVV10": 0.314, "PBEsol": 0.322, "RPBE": 0.284}, "adsorption energy": {"r²SCAN+rVV10": -3.591, "PBEsol": -3.581, "RPBE": -2.742}}, "agreement_between_methods": ["The barrier for hopping spans 0.038 eV among these 3 methods, or 12% of their mean size.", "The adsorption energy spans 0.849 eV among these 3 methods, or 26% of their mean size.", "They agree on the sign of each energy that more than one of them gives."], "rates_per_second": {"about": "At 25, 100, 250 and 400 °C, for crossing one copy of that saddle from the site that its barrier counts from, by transition-state theory with no tunnelling or recrossing. Every method takes r²SCAN+rVV10's prefactors, which treat the adatom alone, on a held slab, as a quantum harmonic oscillator. The prefactors haven't been checked against measurements, and an error of 0.1 eV in a barrier changes a rate 49-fold at 25 °C and 5.6-fold at 400 °C.", "hopping, in the easiest direction": {"prefactor": "2.0e12, 2.0e12, 2.0e12, 2.0e12 (from vibrations of 2.6, 2.7 and 5.7 THz at the site, and 3.3 and 5.9 THz across the saddle)", "r²SCAN+rVV10": "1.0e7, 1.2e8, 1.9e9, 9.0e9", "PBEsol": "7.3e6, 9.1e7, 1.6e9, 7.9e9", "RPBE": "3.2e7, 3.0e8, 3.7e9, 1.5e10", "fastest_over_slowest": "4.4, 3.3, 2.3, 1.9"}}, "routes_in_r²SCAN+rVV10": {"barrier for hopping, in the easiest direction": "Routes of this height span the whole plane. On the corrected potential one of them has 2 moves, of 2.7 and 2.7 Å, and advances by (-2.7, 4.7) Å."}, "sites_and_saddles_in_r²SCAN+rVV10": {"lowest site": {"place": "an hcp hollow (above an atom of the second layer)", "nearest_neighbours_A": "3 Ru at 2.50", "height_over_the_clean_slab's_outermost_atom_A": 1.73, "most_displaced_atom_of_the_slab": "Ru, by 0.06 Å", "adatom's_Bader_charge_e": 0.07, "adatom's_Hirshfeld_moment_muB": 0.0, "change_in_the_work_function_eV": -0.32, "atoms_around_the_adatom_A": "Cu 0.00 0.00 0.00; Ru 1.41 -0.81 -1.89; Ru 0.00 1.63 -1.89; Ru -1.41 -0.81 -1.89; Pd 2.69 1.56 -1.72; Pd 0.00 -3.11 -1.72; Pd -2.70 1.56 -1.72; Ru 0.00 0.00 -3.95"}, "saddle of the hop": {"energy_over_the_lowest_site_eV": 0.314, "place": "0.2 Å from a bridge", "nearest_neighbours_A": "1 Ru at 2.38, 1 Pd at 2.46", "height_over_the_clean_slab's_outermost_atom_A": 1.87, "most_displaced_atom_of_the_slab": "Pd, by 0.06 Å", "adatom's_Bader_charge_e": 0.12, "adatom's_Hirshfeld_moment_muB": 0.0, "change_in_the_work_function_eV": -0.36, "adatom's_rough_share_of_the_motion_along_the_path": 0.99, "atoms_around_the_adatom_A": "Cu 0.00 0.00 0.00; Ru -0.61 1.01 -2.07; Pd 0.79 -1.39 -1.87; Ru 2.10 0.98 -2.01; Ru -1.91 -1.32 -2.02; Ru 0.76 3.34 -2.04; Ru -3.28 0.99 -2.04; Ru -0.58 -0.57 -4.11"}, "other site 1": {"energy_over_the_lowest_site_eV": 0.135, "place": "0.3 Å from an hcp hollow (above an atom of the second layer)", "nearest_neighbours_A": "2 Ru at 2.46, 1 Pd at 2.59", "height_over_the_clean_slab's_outermost_atom_A": 1.8, "most_displaced_atom_of_the_slab": "Ru, by 0.04 Å", "adatom's_Bader_charge_e": 0.11, "adatom's_Hirshfeld_moment_muB": 0.0, "change_in_the_work_function_eV": -0.33, "atoms_around_the_adatom_A": "Cu 0.00 0.00 0.00; Ru -1.09 -0.96 -1.98; Ru 0.29 1.43 -1.98; Pd 1.64 -0.95 -1.77; Ru -2.40 1.39 -1.96; Ru 2.99 1.39 -1.97; Ru 0.29 -3.28 -1.97; Ru 0.29 -0.17 -4.04"}}, "clean_surface": {"work_function_eV": {"r²SCAN+rVV10": 5.09, "PBEsol": 5.14, "RPBE": 4.81}, "top_layer's_d_band_centre_from_the_Fermi_level_eV": {"r²SCAN+rVV10": {"Pd": -2.82, "Ru": -1.56}}}, "free_atom": {"moment_muB": {"r²SCAN+rVV10": 1.0, "PBEsol": 1.0, "RPBE": 1.0}}, "run_times": ["r²SCAN+rVV10 relaxation of a bulk metal in the DFT code (2 atoms): 12 s on 8 vCPUs (AMD EPYC).", "r²SCAN+rVV10 relaxation of a clean slab (64 atoms): 630 s on 16 vCPUs (AMD EPYC).", "search for sites and paths on the learned potential PET-MAD-S v1.6.0 (65 atoms): 232 s on 8 vCPUs (Intel Xeon).", "r²SCAN+rVV10 single points that steer the search in the DFT code, 2 runs (65 atoms): 69 to 391 s each on 16 vCPUs (Intel Xeon, Intel Xeon 6975P-C).", "search for sites and paths on the learned potential PET-OMAD-S v1.0.0, corrected to the DFT points so far, 2 runs (65 atoms): 207 to 208 s each on 8 vCPUs (AMD EPYC).", "r²SCAN+rVV10 points that settle a minimum, and its search for lower states, in the DFT code, 2 runs (65 atoms): 734 to 1,054 s each on 16 vCPUs (AMD EPYC).", "r²SCAN+rVV10 points that settle a saddle, and its search for lower states, in the DFT code (65 atoms): 2,139 s on 16 vCPUs (Intel Xeon).", "r²SCAN+rVV10 single point of a clean slab, with the search for lower states, in the DFT code (64 atoms): 918 s on 16 vCPUs (Intel Xeon).", "r²SCAN+rVV10 states of a free atom in the DFT code (1 atoms): 31 s on 8 vCPUs (AMD EPYC).", "r²SCAN+rVV10 single points for the adatom's vibrations in the DFT code, 2 runs (65 atoms): 276 to 296 s each on 16 vCPUs (Intel Xeon, Intel Xeon 6975P-C).", "PBEsol relaxation of a bulk metal in the DFT code (2 atoms): 8 s on 8 vCPUs (AMD EPYC).", "PBEsol relaxation of a clean slab, 2 runs (64 atoms): 32 to 253 s each on 16 vCPUs (AMD EPYC, Intel Xeon).", "PBEsol single point of a clean slab, with the search for lower states, in the DFT code (64 atoms): 297 s on 16 vCPUs (AMD EPYC).", "PBEsol states of a free atom in the DFT code (1 atoms): 11 s on 8 vCPUs (AMD EPYC).", "PBEsol points that settle a minimum, and its search for lower states, in the DFT code, 2 runs (65 atoms): 407 to 420 s each on 16 vCPUs (Intel Xeon).", "PBEsol points that settle a saddle, and its search for lower states, in the DFT code (65 atoms): 369 s on 16 vCPUs (Intel Xeon).", "RPBE relaxation of a bulk metal in the DFT code (2 atoms): 8 s on 8 vCPUs (AMD EPYC).", "RPBE relaxation of a clean slab, 2 runs (64 atoms): 27 to 249 s each on 16 vCPUs (AMD EPYC, Intel Xeon).", "RPBE single point of a clean slab, with the search for lower states, in the DFT code (64 atoms): 277 s on 16 vCPUs (Intel Xeon).", "RPBE states of a free atom in the DFT code (1 atoms): 11 s on 8 vCPUs (AMD EPYC).", "RPBE points that settle a minimum, and its search for lower states, in the DFT code, 2 runs (65 atoms): 275 to 613 s each on 16 vCPUs (Intel Xeon).", "RPBE points that settle a saddle, and its search for lower states, in the DFT code (65 atoms): 312 s on 16 vCPUs (Intel Xeon)."]}